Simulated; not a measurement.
{"formula": "Er(OH)2Cl", "space_group": "P2_1/m", "property": "surface energy and band edges", "of": {"face": "(1 0 -1)", "termination": "Cl (out of OCl), with Er at 1.87 Å, O (out of OCl) at 1.99 Å and H at 2.69 Å beneath it as cut"}, "method": {"name": "r²SCAN+rVV10 on a slab, with HSE06 for the band edges that are marked so", "program": "our DFT code", "known_error": "In our tests on ten faces, ionisation energies were on average 0.4 eV off in HSE06 and 0.8 in r²SCAN, and up to 1.1 and 1.7 too low (MgO), and seven faces' affinities 0.3 and 0.4 eV off on average, and up to 0.9 and 1.2; the surface energy is untested."}, "notes": ["The band edges are the crystal's own, and leave out the face's states in the gap.", "Layers, chains or molecules can stay where the learned potential left them, with forces under the limit, so the outer atoms' moves are unsure.", "The cut isn't flat, but goes round some atoms.", "The band edges leave out the 4f levels of Er, which may really lie in the gap and set the ionisation energy or the affinity.", "The slab is bare and stoichiometric. A learned potential (PET-OMat) chose its cut and starting positions, from which r²SCAN+rVV10 relaxed it, with its middle held. A reconstruction may have been missed.", "The remaining notes are on the crystal's structure and ground state.", "Er is calculated as trivalent, with its 4f electrons held in the core, so their moment and levels are left out. Its PAW file is pslibrary's, regenerated with an added f projector that was set by agreement with VASP.", "The gap in r²SCAN+rVV10 is usually too narrow, but the 4f levels that are left out, above all Pr's and Tb's, can really lie inside a wide gap, and make the real one narrower still."], "values": {"surface_energy_J_per_m2": 0.85, "ionisation_energy_eV": 8.89, "electron_affinity_eV": 3.64, "ionisation_energy_hse06_eV": 9.51, "electron_affinity_hse06_eV": 3.27, "gap_at_face_eV": 4.8, "filled_surface_states_above_valence_top_eV": 0.45, "tensile_surface_stress_averaged_over_directions_N_per_m": 0.9, "outer_atoms_move_out_from_slab_middle_A": {"Cl": -0.05}}, "structure": {"cell": {"a": 6.113, "b": 3.544, "c": 6.541, "beta": 106.14}, "sites": [["Er", "2e", 0.2162, 0.25, 0.3892], ["O", "2e", 0.0476, 0.25, 0.6609], ["O", "2e", 0.6044, 0.25, 0.4085], ["H", "2e", 0.1425, 0.25, 0.8067], ["H", "2e", 0.6247, 0.25, 0.2668], ["Cl", "2e", 0.7298, 0.25, 0.9275]], "relaxed_in": "r²SCAN+rVV10", "starting_structure": "a measured one from the Crystallography Open Database", "slab": {"atoms": 48, "thickness_A": 20.2, "surface_cell": {"a": 3.54, "b": 7.61, "gamma": 90.0}}}, "ground_state": {"method": "r²SCAN+rVV10", "program": "our DFT code", "energy_above_hull_meV_per_atom": 0, "magnetic_order_without_4f_moments": "none"}, "notes_on_the_results": {"notes": ["The cut breaks 7.4 Er–O (2.34 Å) bonds per nm², besides 22.2 H–Cl (2.45 to 2.48 Å) contacts, for the two new faces together.", "Another cut of this face gives 0.65 J/m²."]}, "run_times": {"this_property": ["The learned potential PET-OMat, first guess at the structure, which DFT may not use (12 atoms): 16 s on 4 vCPUs (AMD EPYC).", "The learned potential PET-OMat, screening and relaxations of candidate slabs, 3 runs (at most 128 atoms): from 53 s (1 face) to 6.3 min (13 faces) on 16 vCPUs, summing to 8.4 min.", "Our DFT code, r²SCAN+rVV10 relaxation in a fixed cell, 8 runs (15 k-points, cell with vacuum): from 10 s (24 atoms, 5 steps) to 25 s (48 atoms, 6 steps) on 16 vCPUs, summing to 1.9 min.", "Our DFT code, r²SCAN+rVV10 single point, 8 runs (cell with vacuum): from 8 s (24 atoms, 24 k-points) to 14 s (48 atoms, 18 k-points) on 16 vCPUs, summing to 81 s.", "Our DFT code, r²SCAN+rVV10 single point, 7 runs: from 7 s (12 atoms, 120 k-points) to 24 s (36 atoms, 8 k-points, cell with vacuum) on 4 vCPUs, summing to 1.7 min.", "Our DFT code, r²SCAN+rVV10 single point with band energies, 4 runs (bands at 28 k-points, cell with vacuum): from 18 s to 60 s (both of those: 36 atoms, 24 k-points) on 16 vCPUs, summing to 2.2 min.", "Our DFT code, r²SCAN+rVV10 single point with band energies, 2 runs (12 atoms, bands at 1 k-point): 5 s (48 k-points) and 5 s (50 k-points) on 4 vCPUs (Intel Xeon).", "Our DFT code, HSE06 single point, 5 runs: from 26 s (12 atoms, 48 k-points) to 5.0 min (36 atoms, 8 k-points, cell with vacuum) on 16 vCPUs, summing to 10 min.", "Together these used 6.7 vCPU-hours.", "These runs were for 4 cuts of its faces together."]}}